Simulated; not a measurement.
{"formula": "MgPdAu", "space_group": "P6_3/mmc", "property": "optical response and colour of a metal", "method": {"name": "r²SCAN", "program": "dft", "known_error": "In our tests on 21 metals, its reflectance near 633 nm missed the measured one by 4 percentage points in the median, but by 19 to 28 in copper, TiN and AuAl₂, and in an earlier test by 38 in VN."}, "notes": ["The spectrum is that of independent particles, without local fields or spin–orbit coupling. The free electrons' damping isn't calculated, but taken as 0.1 eV. The transitions between bands are smeared by 0.1 eV, and their lifetimes, which would smooth peaks and dips, are left out.", "A reflectance is a flat surface's at normal incidence, and the colour is that of its mirror reflection in daylight. They and ε are means over polarisations. The film is free-standing and has that mean ε, and the sunlight is AM1.5G. The sphere is far smaller than the wavelength, and a value for a range is a mean over photon energy.", "r²SCAN puts the filled d bands of Au too high, so any transitions from them begin too low, in a true metal by some tenths of an eV.", "The lowest plasmon is taken as the first energy at which ε₁ rises through zero with an ε₂ under 2, or under 5 if that zero is sharp."], "caution": "The crystal's structure or ground state is in some doubt; see the notes after the results.", "values": {"unscreened_plasma_energy_of_free_electrons_eV": 7.04, "least_unscreened_plasma_energy_over_polarisations_eV": 6.08, "polarisation_of_plasmon_and_onset": "across c", "lowest_plasmon_eV": null, "interband_onset_eV": null, "reflectance_percent": {"450 nm": 57, "550 nm": 61, "633 nm": 64, "650 nm": 64}, "permittivity_at_633_nm": {"ε1": -8.4, "ε2": 12}, "interband_ε2": {"0.5 eV": 49, "0.75 eV": 23, "1 eV": 15, "1.25 eV": 13, "1.5 eV": 10, "2 eV": 12, "3 eV": 7.7, "5 eV": 4.5}, "plasmonic_quality_−ε1/ε2_at_633_nm": 0.68, "colour_CIELAB": {"L*": 83, "a*": 1, "b*": 4, "C*": 4}, "sunlight_absorbed_by_an_opaque_piece_percent": 27, "daylight_through_a_10_nm_film_percent": 34, "width_of_hyperbolic_range_eV": 0.0, "absorption_of_a_small_sphere_in_water_um2_per_um3": {"400 to 700 nm": 25, "700 to 1350 nm": 4.0}, "mean_interband_ε2_from_800_to_2500_nm": 19}, "structure": {"cell": {"a": 4.514, "c": 5.582}, "sites": [["Mg", "2c", "1/3", "2/3", 0.25], ["Pd", "2a", 0, 0, 0], ["Au", "2d", "1/3", "2/3", 0.75]], "relaxed_in": "r²SCAN", "starting_structure": "a calculated one from the Alexandria database"}, "ground_state": {"method": "r²SCAN", "program": "dft", "energy_above_hull_meV_per_atom": 49, "magnetic_order": "none"}, "notes_on_the_results": {"notes": ["The free electrons' plasma energy is 7.04 eV (7.5 across c and 6.1 along c). The plasmon is given for light polarised across c, where the crystal conducts best. That polarisation's ε₁ first rises through zero at 6.91 eV, but with an ε₂ of 2.5 that is too damped to count as a plasmon. With such a loss a zero counts only if its width is under a fifth of its energy, and this one's width is 3.70 eV. That polarisation has no plasmon up to 24 eV.", "For light polarised across c, the ε₂ of the transitions between bands is already over 1 at 0.3 eV, the lowest energy that is looked at, so no onset is given.", "At 633 nm, depending on the polarisation, it reflects 67% across c and 58% along c, a contrast of 9 points.", "The absorption of a small sphere of it in water has no strong, clear peak between 0.5 and 5 eV, but rises to 91 μm² per μm³ by 5 eV. The sphere's plasmon needs ε₁ near −3.5 and a small ε₂.", "From 6.91 eV to 7.80 eV, ε₁ is negative for one polarisation and positive for another. But to count as hyperbolic it has to be larger in size than ε₂ in both, and no such range is 0.05 eV wide. Within that stretch it comes nearest at 7.10 eV, where ε is 0.20 + 2.5i across c and −0.22 + 2.7i along c.", "The remaining notes are on the crystal's structure and ground state.", "Another structure of this formula, one from OQMD in space group Cm, lies 36 meV per atom below the crystal."]}, "run_times": {"this_property": ["r²SCAN single point with independent-particle optics (6 atoms, 800 k-points, 90 bands, k·p interpolation between the k-points): 57 s on 4 vCPUs (Intel Xeon)."]}}